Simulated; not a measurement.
{"formula": "Sr3O2(AsO4)", "space_group": "Cmc2_1", "property": "effective masses", "method": {"name": "r²SCAN without spin–orbit coupling or phonons, as the bare bands' conductivity masses, averaged over each edge's carriers at 300 K", "program": "The DFT code and BoltzTraP2 26.3.1"}, "notes": ["A carrier's mass is the harmonic mean over directions.", "The distance to the next band is the least at one k-point, among the states within 0.1 eV of the edge.", "The moments are held in their order, which a real crystal may have lost at 300 K. Another order, even of nearly the same energy, can halve or double a heavy mass.", "Values are capped at 50 mₑ. A heavier mass is only rough, and the interpolation's noise can make it far too light.", "The remaining notes are on the crystal's structure and ground state.", "Where the moments lie on non-metals, the gap in r²SCAN can be far narrower than a hybrid functional's.", "r²SCAN can choose the wrong magnetic order, or give one to a crystal that really has none."], "caution": "Some of these results are doubtful; see the notes after them.", "structure": {"cell": {"a": 9.915, "b": 12.426, "c": 5.418}, "sites": [["Sr", "4a", 0, 0.1035, 0], ["Sr", "8b", 0.1947, 0.3915, 0.0338], ["As", "4a", 0, 0.3057, 0.5755], ["O", "4a", 0, 0.2945, 0.2637], ["O", "4a", 0, 0.4353, 0.6765], ["O", "8b", 0.1375, 0.2453, 0.7011], ["O", "8b", 0.1619, 0.009, 0.2688]], "relaxed_in": "r²SCAN", "starting_structure": "a calculated one from the Alexandria database"}, "values": {"electron_mass_mₑ": 5.8, "electron_masses_by_direction_mₑ": {"along c": 2.0, "along b": "over 50", "along a": "over 50"}, "electron_density_of_states_mass_mₑ": 10, "effective_density_of_conduction_states_at_300_K_per_cm3": 8.2e+20, "distance_to_the_next_conduction_band_of_its_spin_eV": 0.0, "hole_mass_mₑ": 38, "hole_masses_by_direction_mₑ": {"along c": 17, "along a": "over 50", "along b": "over 50"}, "hole_density_of_states_mass_mₑ": 17, "effective_density_of_valence_states_at_300_K_per_cm3": 1.7e+21, "distance_to_the_next_valence_band_of_its_spin_eV": 0.07}, "ground_state": {"method": "r²SCAN", "program": "dft", "energy_above_hull_meV_per_atom": 83, "magnetic_order": "antiferromagnetic"}, "notes_on_the_results": {"notes": ["Electrons: 1.97 mₑ along c, 110 along b and 180 along a, with a harmonic mean of 5.75. Their density-of-states mass, with all bands and valleys, is 10.2 mₑ. At the edge's own wavevector, the next band of its spin lies 0.04 eV higher. Among the states within 0.1 eV of the edge, that vertical distance falls to zero.", "Holes: 16.8 mₑ along c, 56 along a and 410 along b, with a harmonic mean of 37.6. Their density-of-states mass, with all bands and valleys, is 16.6 mₑ. At the edge's own wavevector, the next band of its spin lies 0.08 eV lower. Among the states within 0.1 eV of the edge, that vertical distance falls to about 0.07 eV.", "The magnetic cell is twice as large as the crystal's primitive cell. That folds the bands, so the next band can be the same one, brought from another wavevector.", "The remaining notes are on the crystal's structure and ground state.", "In its magnetic order, a distortion strains the crystal by up to 0.4% and shifts atoms by up to 0.08 Å, which is averaged out in the structure that is given."], "on_the_method": {"known_error": "We have no test on magnets or on bands as narrow as its electrons' and holes', whose masses depend strongly on the functional, and whose real carriers often hop as small polarons."}}, "run_times": {"this_property": ["r²SCAN single point with band energies, 6 runs (40 atoms, 64 k-points, spin-polarised): from 69 s (bands at 2 k-points) to 9.6 min (bands at 320 k-points) on 16 vCPUs (AMD EPYC), summing to 37 min.", "BoltzTraP2, band interpolation and Boltzmann transport (40 atoms, 20 bands, 573 irreducible k-points): 6 s on 4 vCPUs (AMD EPYC).", "Together these used 9.9 vCPU-hours."]}}